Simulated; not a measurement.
{"formula": "MnFe2O4", "space_group": "Fd-3m", "property": "the electronic and static permittivities, Born charges and optical vibrations at Γ", "method": {"name": "the dielectric response, starting from the crystal as relaxed in r²SCANh", "program": "our DFT code", "run_in": "PBEsol+U", "as_run": ["Perturbation theory here doesn't take r²SCANh with spin, so the crystal was relaxed again in PBEsol+U, with a U of 3.5 eV on Fe and 3.9 eV on Mn. Its cell is then 1.8% larger, and its gap on the k-mesh is 0.87 eV."], "in_general": "Perturbation theory gives the electronic permittivity and Born charges, without dispersion corrections. Where it can't take the ground state's functional, the crystal is relaxed in another. Harmonic vibrations give the ions' part. Against measurements, r²SCAN's electronic permittivity was typically 5% off (HSE06's 2%), at worst 31% high or 66% low, and the top frequency 3%. Across 120 crystals, r²SCAN's static permittivity was typically 4% off below 20, and 21% above. Our DFT code gives the electrons' response and force constants. A repeat uses VASP. Our own scripts take slopes where VASP gives only forces or Berry phases, impose symmetry and sum rules, find the modes, and apply Gonze and Lee's formulas.", "caveats": ["In our tests on other crystals, without a U, PBEsol's electronic permittivity was typically 10% above measurement, and more at narrow gaps.", "It is calculated as a normal spinel, with all the Mn on the tetrahedral sites. Real samples are partly inverted."]}, "notes": ["Our DFT code calculated the response to a field and the vibrations at Γ by perturbation theory in PBEsol+U, for the relaxed crystal, in its magnetic order."], "values": {"electronic_permittivity": 6.67, "static_permittivity": 19.4, "refractive_index": 2.582, "birefringence": 0, "lowest_optical_vibration_at_Γ_in_cm⁻¹": 118, "highest_vibration_at_Γ_without_the_longitudinal_shift_in_cm⁻¹": 616, "highest_vibration_at_Γ_with_the_longitudinal_shift_in_cm⁻¹": 616}, "structure": {"origin_choice": 2, "cell": {"a": 8.478}, "sites": [["Mn", "8a", 0.125, 0.125, 0.125], ["Fe", "16d", 0.5, 0.5, 0.5], ["O", "32e", 0.2608, 0.2608, 0.2608]], "relaxed_in": "r²SCANh", "starting_structure": "a measured one from the Crystallography Open Database"}, "notes_on_the_results": {"notes": ["Perturbation theory here doesn't take r²SCANh with spin, so the crystal was relaxed again in PBEsol+U, with a U of 3.5 eV on Fe and 3.9 eV on Mn. Its cell is then 1.8% larger, and its gap on the k-mesh is 0.87 eV. In our tests on other crystals, without a U, PBEsol's electronic permittivity was typically 10% above measurement, and more at narrow gaps.", "Electronic permittivity ε∞, with the ions held: 6.67. Well below the gap and above the vibrations, the mean gives a refractive index of 2.582.", "Born charges in e, as means over directions: Mn +2.26, Fe +3.54 (principal values +2.73, +2.73 and +5.15), O −2.33.", "Static permittivity, with the ions free and the cell held: 19.4. Of the 12.7 that the ions add to the mean, 10.8 comes from the vibration at 293 cm⁻¹ (kinetic energy 56% O, 32% Fe and 12% Mn) and 1.08 from that at 340 cm⁻¹ (65% Fe, 21% O and 14% Mn). The lowest vibration that adds 0.1 or more is at 172 cm⁻¹ (46% Mn and 45% Fe), and adds 0.15. The polar vibrations' mean frequency, weighted by what each adds and taken over inverse squares, is 298 cm⁻¹.", "Optical vibrations at Γ, without the longitudinal shift, in cm⁻¹: 118 (×3), 172* (×3), 187 (×3), 200 (×2), 293* (×3), 303 (×3), 332 (×2), 333 (×3), 340* (×3), 396, 443 (×2), 448 (×3), 511* (×3), 543 (×3), 598, 616. Those marked * are infrared-active. The lowest one's kinetic energy is 91% Fe, and the highest one's 100% O. With the field that a long polar wave brings, the polar vibrations reach 581 cm⁻¹ at most, so the highest frequency is still the 616 of one that isn't polar."]}, "run_times": {"this_calculation": ["Our DFT code, PBEsol+U single point, 2 runs (14 atoms, spin-polarised): 6 s (4×4×4 k-mesh) and 17 s (6×6×6 k-mesh) on 4 vCPUs (Intel Xeon).", "Our DFT code, PBEsol+U relaxation (14 atoms, 5×5×5 k-mesh, spin-polarised, 6 steps): 35 s on 4 vCPUs (Intel Xeon).", "Our DFT code, PBEsol+U single point with band energies, 2 runs (14 atoms, 6×6×6 k-mesh, spin-polarised): 11 s (bands at 2 k-points) and 19 s (bands at 47 k-points) on 4 vCPUs (Intel Xeon).", "Our DFT code, PBEsol+U DFPT Γ-point phonons, permittivity and Born charges with their ground state (14 atoms, 5×5×5 k-mesh, 8×8×8 k-mesh for the field's response in a reduced basis, spin-polarised): 3.2 min on 16 vCPUs (Intel Xeon).", "Together these used 58 vCPU-minutes."]}}